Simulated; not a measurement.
{"material": "amorphous SiO₂/largely crystalline HfO₂ with an oxide layer of 75% Ge and 25% Po", "family": "dipole layers between amorphous silica and largely crystalline hafnia", "design": {"dopant": "Po", "codopant": "Ge", "share": 75}, "added_cations_1e14_per_cm2": {"Ge": 5.44, "Po": 1.81}, "method": "Learned potentials made this structure. NEP89 quenched the two films, and PET-MAD relaxed them, and then, with every mass set to 25 u, melted the middle of the stack at 5000 K, held it at 3200 K for 4.5 ps, cooled it to 1400 K in 9 ps and then to 100 K, and relaxed it. r²SCAN at 500 eV (PAW, Γ point, dipole correction) then relaxed it for up to 12 steps, towards 0.12 eV/Å. Atoms tagged 0 stayed where the potentials put them, and those tagged 2 moved as one body. The undoped stacks' and crystalline oxides' values were calculated beforehand in the DFT code, with the same PAW files. A threshold shift is the vacuum step of a blank, which is the same stack with a layer of HfO₂, less this stack's.", "check_against_measurements": "This method missed its check: for six elements, differences between mean shifts were 0.32 V off, where 0.25 was allowed and predicting no change gives 0.44. That supports a large change's direction, and not its size. The other quantities are unchecked. No measured shift was compared for Ge. No measured shift was compared for Po.", "limits": "There is no silicon channel, gate metal or fixed charge, and the layer was put at the interface by hand. The potentials have no explicit long-range electrostatics. PET-MAD's energies favour large dipoles more than r²SCAN's do, so it probably exaggerates differences between layers. The slab's free faces can set its gap. The melt's height is fixed by an assumed volume for each oxide, which the added thickness mostly repeats.", "note": "This is one small glass. Its step scatters from glass to glass by 0.6 to 1.2 V, depending on the layer, so only the mean of many is a prediction. A state's shares are as the DFT code divides it among the atoms, and another division would give other shares.", "zero_of_the_shifts": "The blank only adds HfO₂ to HfO₂, which should shift nothing, yet its vacuum step lies 0.26 ± 0.05 V from that of the stack with no layer, for an unknown cause. So the zero of these shifts is unsure by about that much, and those from the blank were mostly more negative than the measured ones.", "threshold_shift_of_all_cells_V": {"mean": -0.609, "standard_error": 0.074, "cells": 126, "mean_from_the_stack_with_no_layer": -0.348}, "r2SCAN": {"vacuum_step_hafnia_less_silica_eV": -1.375, "slab_gap_eV": 2.877, "highest_filled_state_shares": {"Si": 0.0, "O": 0.94, "Hf": 0.0, "Ge": 0.05, "Po": 0.0}, "lowest_empty_state_shares": {"Si": 0.03, "O": 0.47, "Hf": 0.04, "Ge": 0.03, "Po": 0.43}, "threshold_shift_V": 0.128, "largest_force_left_eV_per_angstrom": 0.077, "dopants": {"Ge": {"effective_coordination_number": 3.92, "oxygen_bond_angstrom": 1.756, "share_of_its_oxygens_on_Si": 0.43, "share_of_its_oxygens_on_Hf": 0.38}, "Po": {"effective_coordination_number": 3.26, "oxygen_bond_angstrom": 2.037, "share_of_its_oxygens_on_Si": 0.57, "share_of_its_oxygens_on_Hf": 0.43}}, "Si_O_Si_bridges": 41, "oxygens_on_one_Si": 14, "O_O_bonds": 0}, "structure_from_the_learned_potentials": {"cell_angstrom": [10.5, 10.5, 29.0], "elements": "Si O O O O O O Si O Si O O Si O Si Si O O O O O O O Si O Si Si Si O Si O O Si O Si O O O Si Si O O O O O O Si Si O O O O O O Si Si O O O O O Si Si O O O O Si O Si O Si Hf O O Hf O O Hf Hf Hf O O Hf O O Hf O O O O O O Hf Hf O O Hf O O O O O O O O Hf O O Hf O O Hf Hf O O Hf O O O O O O Hf O Hf O O O Hf O O O Hf Hf Hf Hf O O O O O Hf Hf Ge O O O Ge O O Ge Ge Ge O O O O O O Po O O Po O Ge O O", "tags": "111010101010111010011001010101100011111010010110000111001101001101000001211112221112221121212212111211121112221221221211222121111212212121212222111111111111111111111111", "positions_angstrom": [[9.908, 2.524, 10.084], [9.445, 0.535, 13.143], [0.765, 2.746, 14.066], [4.388, 4.452, 6.08], [2.414, 10.239, 11.561], [7.135, 4.186, 6.013], [3.091, 2.32, 12.097], [8.097, 5.47, 6.389], [6.858, 1.599, 12.665], [2.338, 1.19, 5.825], [6.352, 1.311, 9.856], [5.652, 2.505, 7.458], [4.446, 7.398, 9.34], [7.28, 5.084, 10.555], [10.208, 3.522, 13.125], [0.326, 8.301, 8.45], [8.703, 6.965, 11.937], [5.387, 7.601, 8.058], [7.51, 8.94, 6.991], [5.245, 6.676, 10.531], [2.528, 7.513, 11.507], [2.685, 3.723, 7.792], [7.8, 0.941, 7.582], [3.469, 3.395, 10.971], [9.202, 10.196, 5.436], [6.403, 0.666, 11.377], [0.176, 9.542, 5.767], [3.717, 8.32, 15.323], [9.549, 5.746, 5.688], [3.422, 0.766, 12.322], [9.593, 0.94, 10.299], [5.148, 8.707, 5.796], [6.307, 1.23, 8.229], [0.181, 9.492, 7.381], [2.586, 8.916, 10.647], [10.242, 3.18, 11.549], [9.502, 8.028, 9.413], [3.045, 6.507, 9.207], [7.571, 4.543, 9.066], [5.132, 10.328, 6.052], [8.687, 3.198, 13.711], [1.743, 5.409, 5.852], [5.978, 4.854, 8.294], [2.449, 4.667, 10.976], [0.517, 6.892, 7.659], [3.387, 2.33, 9.689], [2.137, 6.206, 10.578], [0.481, 6.482, 6.085], [0.49, 7.967, 5.3], [2.345, 2.781, 5.367], [3.814, 0.568, 5.507], [4.01, 8.881, 9.857], [1.477, 8.834, 9.453], [2.14, 8.895, 15.299], [2.765, 4.144, 6.222], [6.256, 7.944, 6.727], [8.568, 3.239, 9.408], [6.005, 5.72, 12.81], [8.501, 5.274, 7.964], [4.893, 0.301, 11.803], [6.557, 0.323, 5.39], [7.849, 10.387, 6.32], [5.824, 5.365, 11.229], [0.502, 6.354, 10.617], [1.267, 0.123, 5.195], [0.774, 2.599, 9.21], [5.297, 0.058, 7.678], [2.272, 2.344, 8.538], [1.971, 1.234, 7.408], [5.749, 4.013, 6.904], [7.004, 6.656, 6.109], [9.87, 7.502, 10.931], [10.05, 2.222, 23.37], [4.411, 9.642, 19.051], [7.181, 3.981, 20.062], [0.762, 5.738, 19.548], [1.881, 0.397, 20.226], [3.652, 3.971, 23.796], [2.21, 7.47, 22.275], [4.801, 5.719, 23.363], [2.959, 3.891, 18.16], [7.764, 8.949, 17.976], [5.025, 7.349, 19.565], [10.048, 5.721, 23.378], [6.05, 5.72, 21.778], [6.092, 0.469, 23.744], [0.184, 2.043, 19.725], [2.111, 4.15, 20.101], [8.901, 7.472, 23.805], [4.963, 4.005, 11.019], [8.904, 0.478, 23.804], [3.747, 4.248, 13.837], [8.902, 3.97, 23.8], [4.799, 9.217, 23.368], [0.587, 9.173, 19.744], [0.8, 9.215, 21.793], [8.722, 2.106, 18.622], [8.815, 4.125, 17.947], [8.888, 7.026, 15.383], [0.843, 3.973, 23.743], [7.382, 7.513, 20.21], [1.799, 3.814, 16.553], [10.051, 4.0, 19.622], [3.328, 9.218, 21.981], [1.696, 2.169, 18.477], [7.141, 0.421, 20.233], [3.374, 7.676, 18.585], [8.579, 2.222, 21.981], [0.844, 0.471, 23.743], [7.465, 7.472, 22.271], [4.452, 2.238, 19.139], [3.652, 7.469, 23.795], [10.051, 9.221, 23.38], [6.362, 5.839, 19.61], [8.578, 9.224, 21.994], [3.324, 5.72, 21.979], [8.482, 0.355, 17.369], [0.807, 2.22, 21.787], [3.193, 0.634, 16.698], [9.605, 3.309, 16.343], [0.798, 5.724, 21.791], [3.331, 2.218, 21.986], [6.093, 3.976, 23.743], [6.503, 2.133, 19.307], [3.653, 0.468, 23.799], [6.356, 9.178, 19.508], [10.049, 9.173, 16.788], [1.893, 9.346, 18.08], [2.352, 5.891, 18.276], [7.466, 0.472, 22.276], [1.987, 7.56, 20.164], [8.577, 5.723, 21.99], [6.092, 7.466, 23.739], [9.059, 7.372, 17.391], [7.463, 3.973, 22.271], [3.235, 0.716, 18.722], [4.799, 2.22, 23.375], [10.283, 8.919, 11.662], [6.053, 2.226, 21.793], [10.179, 5.689, 17.727], [0.842, 7.472, 23.753], [6.053, 9.216, 21.786], [2.214, 3.969, 22.27], [2.216, 0.468, 22.272], [0.676, 2.741, 15.828], [3.258, 0.657, 13.938], [4.298, 3.147, 16.579], [10.284, 5.141, 13.392], [1.179, 9.831, 16.429], [4.0, 7.21, 14.183], [7.63, 5.933, 18.01], [8.177, 1.51, 13.854], [4.696, 5.578, 14.102], [5.586, 4.297, 16.79], [7.919, 0.916, 15.467], [7.495, 9.945, 11.354], [5.916, 5.395, 15.477], [9.948, 0.173, 19.162], [6.911, 3.372, 17.436], [4.875, 9.476, 15.206], [8.425, 5.953, 13.735], [0.467, 0.966, 16.257], [4.898, 4.998, 18.302], [4.659, 1.014, 15.377], [6.538, 0.676, 17.849], [9.227, 10.303, 11.568], [10.039, 7.572, 19.298], [3.948, 7.63, 16.753]]}, "structure_after_r2SCAN": {"cell_angstrom": [10.5, 10.5, 29.0], "elements": "Si O O O O O O Si O Si O O Si O Si Si O O O O O O O Si O Si Si Si O Si O O Si O Si O O O Si Si O O O O O O Si Si O O O O O O Si Si O O O O O Si Si O O O O Si O Si O Si Hf O O Hf O O Hf Hf Hf O O Hf O O Hf O O O O O O Hf Hf O O Hf O O O O O O O O Hf O O Hf O O Hf Hf O O Hf O O O O O O Hf O Hf O O O Hf O O O Hf Hf Hf Hf O O O O O Hf Hf Ge O O O Ge O O Ge Ge Ge O O O O O O Po O O Po O Ge O O", "tags": "111010101010111010011001010101100011111010010110000111001101001101000001211112221112221121212212111211121112221221221211222121111212212121212222111111111111111111111111", "positions_angstrom": [[9.884, 2.469, 9.981], [9.526, 0.511, 12.997], [0.854, 2.639, 13.867], [4.388, 4.452, 6.08], [2.435, 10.194, 11.581], [7.135, 4.186, 6.013], [3.128, 2.275, 12.062], [8.097, 5.47, 6.389], [6.885, 1.551, 12.623], [2.338, 1.19, 5.825], [6.362, 1.315, 9.847], [5.652, 2.505, 7.458], [4.447, 7.376, 9.33], [7.325, 5.036, 10.515], [10.269, 3.461, 13.01], [0.326, 8.301, 8.45], [8.719, 6.919, 11.882], [5.387, 7.601, 8.058], [7.51, 8.94, 6.991], [5.266, 6.65, 10.507], [2.509, 7.464, 11.486], [2.685, 3.723, 7.792], [7.8, 0.941, 7.582], [3.485, 3.374, 10.96], [9.202, 10.196, 5.436], [6.428, 0.619, 11.333], [0.176, 9.542, 5.767], [3.902, 8.264, 15.108], [9.549, 5.746, 5.688], [3.471, 0.728, 12.298], [9.611, 0.872, 10.165], [5.148, 8.707, 5.796], [6.307, 1.23, 8.229], [0.181, 9.492, 7.381], [2.582, 8.881, 10.651], [10.191, 3.123, 11.442], [9.49, 8.025, 9.386], [3.057, 6.478, 9.185], [7.573, 4.501, 9.024], [5.132, 10.328, 6.052], [8.758, 3.136, 13.647], [1.743, 5.409, 5.852], [5.978, 4.854, 8.294], [2.444, 4.628, 10.937], [0.517, 6.892, 7.659], [3.388, 2.307, 9.675], [2.134, 6.166, 10.539], [0.481, 6.482, 6.085], [0.49, 7.967, 5.3], [2.345, 2.781, 5.367], [3.814, 0.568, 5.507], [4.006, 8.846, 9.868], [1.481, 8.826, 9.45], [2.324, 8.818, 15.064], [2.765, 4.144, 6.222], [6.256, 7.944, 6.727], [8.536, 3.17, 9.312], [6.113, 5.645, 12.717], [8.501, 5.274, 7.964], [4.926, 0.243, 11.757], [6.557, 0.323, 5.39], [7.849, 10.387, 6.32], [5.86, 5.322, 11.15], [0.503, 6.317, 10.547], [1.267, 0.123, 5.195], [0.762, 2.607, 9.151], [5.297, 0.058, 7.678], [2.272, 2.344, 8.538], [1.971, 1.234, 7.408], [5.749, 4.013, 6.904], [7.004, 6.656, 6.109], [9.876, 7.46, 10.883], [10.175, 2.096, 23.122], [4.518, 9.515, 18.867], [7.328, 3.864, 19.816], [0.896, 5.615, 19.293], [1.98, 0.273, 19.988], [3.777, 3.845, 23.549], [2.334, 7.344, 22.027], [4.925, 5.593, 23.115], [3.101, 3.771, 17.913], [7.878, 8.828, 17.757], [5.153, 7.22, 19.32], [10.173, 5.595, 23.131], [6.175, 5.594, 21.53], [6.217, 0.343, 23.496], [0.331, 1.909, 19.488], [2.254, 4.032, 19.854], [9.025, 7.347, 23.558], [4.982, 3.979, 10.944], [9.028, 0.352, 23.557], [3.764, 4.256, 13.638], [9.026, 3.844, 23.552], [4.924, 9.091, 23.121], [0.713, 9.038, 19.501], [0.924, 9.089, 21.546], [8.806, 1.962, 18.447], [8.942, 3.983, 17.75], [8.924, 6.936, 15.18], [0.968, 3.847, 23.495], [7.511, 7.382, 19.962], [1.958, 3.691, 16.304], [10.202, 3.861, 19.388], [3.452, 9.092, 21.733], [1.835, 2.051, 18.239], [7.274, 0.279, 19.986], [3.504, 7.558, 18.344], [8.704, 2.097, 21.733], [0.968, 0.346, 23.495], [7.59, 7.346, 22.024], [4.587, 2.134, 18.908], [3.777, 7.344, 23.548], [10.176, 9.095, 23.132], [6.488, 5.716, 19.38], [8.703, 9.098, 21.746], [3.449, 5.594, 21.732], [8.589, 0.22, 17.189], [0.931, 2.094, 21.54], [3.432, 0.516, 16.552], [9.786, 3.087, 16.22], [0.923, 5.598, 21.544], [3.456, 2.093, 21.739], [6.218, 3.85, 23.496], [6.638, 2.006, 19.091], [3.777, 0.342, 23.552], [6.456, 9.041, 19.294], [10.18, 9.028, 16.55], [2.022, 9.209, 17.839], [2.484, 5.772, 18.021], [7.591, 0.347, 22.029], [2.115, 7.436, 19.918], [8.702, 5.597, 21.742], [6.217, 7.34, 23.491], [9.152, 7.242, 17.171], [7.588, 3.847, 22.024], [3.379, 0.607, 18.529], [4.924, 2.094, 23.128], [10.307, 8.868, 11.62], [6.178, 2.1, 21.545], [10.287, 5.558, 17.492], [0.967, 7.346, 23.505], [6.178, 9.09, 21.538], [2.339, 3.843, 22.023], [2.34, 0.343, 22.025], [0.849, 2.578, 15.624], [3.403, 0.664, 13.914], [4.455, 3.035, 16.326], [10.343, 5.065, 13.286], [1.305, 9.67, 16.192], [4.171, 7.183, 13.951], [7.744, 5.794, 17.772], [8.262, 1.447, 13.735], [4.766, 5.524, 13.953], [5.73, 4.189, 16.576], [7.993, 0.789, 15.308], [7.526, 9.909, 11.283], [6.028, 5.312, 15.287], [10.093, 0.042, 18.889], [7.049, 3.242, 17.196], [5.082, 9.392, 14.993], [8.466, 5.815, 13.596], [0.669, 0.81, 16.006], [5.032, 4.872, 18.084], [4.887, 0.901, 15.263], [6.625, 0.557, 17.618], [9.263, 10.25, 11.448], [10.169, 7.438, 19.069], [4.122, 7.548, 16.528]]}, "run_times": ["melt and quench of 2 cells with the learned potential PET-MAD, 64 runs (168 atoms): 3,401 to 5,595 s each on 4 vCPUs (AMD EPYC, Intel Xeon).", "r²SCAN relaxation, 128 runs (168 atoms): 415 to 2,333 s each on 16 vCPUs (AMD EPYC, Intel Xeon).", "HSE06 single point, 4 runs (168 atoms): 967 to 1,011 s each on 16 vCPUs (AMD EPYC)."]}